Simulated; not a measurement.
{"formula": "V4MoIr5", "space_group": "P4/mmm", "property": "plasma frequency and Fermi velocity", "method": {"name": "r²SCAN", "program": "The DFT code and BoltzTraP2 26.3.1", "known_error": "In our tests on 28 metals, its plasma frequencies missed the measured ones by 13% in the median and were mostly too high, most of all in the magnets Fe and FeSn, at 1.7 and 2.6 times the measured."}, "notes": ["BoltzTraP2 interpolated the bands from 392 irreducible k-points. The sums over the Fermi surface are at 300 K, without spin–orbit coupling. The plasma frequency is Drude's, unscreened. All electrons are taken to have one mean free path λ, which isn't calculated. Correlations that make electrons heavier are left out.", "These are the figures of the magnetic order that is given, and can change much with that order."], "caution": "The crystal's structure or ground state is in some doubt; see the notes after the results.", "structure": {"cell": {"a": 2.756, "c": 18.363}, "sites": [["V", "2g", 0, 0, 0.2043], ["V", "2g", 0, 0, 0.4015], ["Mo", "1a", 0, 0, 0], ["Ir", "1d", 0.5, 0.5, 0.5], ["Ir", "2h", 0.5, 0.5, 0.1066], ["Ir", "2h", 0.5, 0.5, 0.3036]], "relaxed_in": "r²SCAN", "starting_structure": "a calculated one from the Alexandria database"}, "values": {"plasma_frequency_eV": 6.01, "rms_fermi_velocity_1e5_m_per_s": 5.09, "resistivity_times_mean_free_path_1e-16_ohm_m2": 7.67, "lowest_plasma_frequency_eV": 4.98, "highest_plasma_frequency_eV": 6.47, "resistivity_times_mean_free_path_along_best_axis_1e-16_ohm_m2": 6.42, "resistivity_times_mean_free_path_along_worst_axis_1e-16_ohm_m2": 12.6, "spin_polarisation_of_current_percent": 6}, "ground_state": {"method": "r²SCAN", "program": "dft", "energy_above_hull_meV_per_atom": 46, "magnetic_order": "ferromagnetic", "kind_of_order_is_decided_in_this_method": false}, "notes_on_the_results": {"notes": ["The plasma frequency is 6.47 eV in the ab plane and 4.98 along c, with a root mean square of 6.01.", "The resistivity times λ is 6.42 × 10⁻¹⁶ Ω m² in the ab plane and 12.6 along c, with a harmonic mean of 7.67.", "The mean plasma frequency is 4.37 eV for the majority spin and 4.13 eV for the minority spin, which add in squares. In these sums the two spins have 0.35 and 0.40 states per eV and atom, with root-mean-square velocities of 5.40 and 4.80 × 10⁵ m/s. With one relaxation time, the current's spin polarisation is 6%, in favour of the majority spin.", "The remaining notes are on the crystal's structure and ground state.", "The magnetic order is undecided, since the lowest states are too close to rank with confidence. DFT often gives a metal weak moments that the real one lacks, so this one's may not be real."]}, "run_times": {"this_property": ["r²SCAN single point with band energies, 5 runs (10 atoms, 648 k-points, spin-polarised): from 23 s (bands at 180 k-points) to 35 s (bands at 320 k-points) on 16 vCPUs (AMD EPYC), summing to 2.5 min.", "BoltzTraP2, band interpolation and Boltzmann transport, 3 runs (10 atoms, 34 bands): from 19 s (77 irreducible k-points) to 25 s (180 irreducible k-points) on 4 vCPUs (AMD EPYC), summing to 68 s.", "Together these used 44 vCPU-minutes."]}}